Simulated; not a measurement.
{"formula": "HfZn2", "space_group": "Fd-3m", "property": "the elastic constants, and the bulk, shear and Young's moduli, in HSE06+D3", "method": {"name": "small strains in HSE06, starting from the crystal as relaxed in HSE06+D3", "program": "dft", "run_in": "HSE06+D3", "in_general": "The crystal is relaxed in HSE06, with D3 dispersion if its ground state is in HSE06+D3 or has layers, chains or molecules, and strained slightly along each independent direction, in its magnetic order. Each cell's atoms are relaxed on a coarse k-mesh, and r²SCAN's change of stress on a fine one corrects for that, except in magnetic, correlated or nearly gapless insulators. The moduli are Hill's means at 0 K. The DFT code relaxes the crystal and each strained cell's atoms, and gives the stresses. Our own scripts combine them and fit the constants."}, "caution": "Some of these results are doubtful; see the notes after them.", "structure": {"origin_choice": 2, "cell": {"a": 7.23}, "sites": [["Hf", "8a", 0.125, 0.125, 0.125], ["Zn", "16d", 0.5, 0.5, 0.5]], "relaxed_in": "HSE06+D3", "starting_structure": "a measured one from the Crystallography Open Database"}, "values": {"bulk_modulus_in_HSE06+D3_in_GPa": 126, "shear_modulus_in_HSE06+D3_in_GPa": 88, "Young's_modulus_in_HSE06+D3_in_GPa": 214}, "notes_on_the_results": {"notes": ["The DFT code strained the relaxed crystal in HSE06+D3. Its largest moment is 0.62 μB. Its stresses are corrected for a coarse k-mesh by runs of r²SCAN+rVV10. r²SCAN+rVV10 has next to no gap there, so a second coarse mesh checks that correction. HSE06 is poor for d metals. In a magnetic alloy or element, HSE06+D3 has several states of the d orbitals, and one of lower symmetry may lie below this one. In our tests in HSE06 one did in four of eight such metals, by 0.04 to 0.21 eV per atom.", "Elastic constants in GPa (atoms relaxed under strains of about 2%): C₁₁ = 232, C₁₂ = 72.8, C₄₄ = 94.0.", "A polycrystal, by Hill's mean: bulk modulus 126 GPa, shear modulus 88.1 GPa, Young's modulus 214 GPa, Poisson's ratio 0.22.", "With 216 k-points on the coarse mesh in place of 125, the bulk and shear moduli are 126 and 88.5 GPa, and single strains' stiffnesses move by up to 2%.", "Held at HSE06+D3's lattice and not its own, and with its atoms relaxed, r²SCAN+rVV10 gives a bulk modulus of 133 GPa and a shear modulus of 82.5 GPa."], "on_the_method": {"caveats": ["The DFT code strained the relaxed crystal in HSE06+D3. Its largest moment is 0.62 μB. Its stresses are corrected for a coarse k-mesh by runs of r²SCAN+rVV10.", "With 216 k-points on the coarse mesh in place of 125, the bulk and shear moduli are 126 and 88.5 GPa, and single strains' stiffnesses move by up to 2%.", "r²SCAN+rVV10 has next to no gap there, so a second coarse mesh checks that correction. HSE06 is poor for d metals. In a magnetic alloy or element, HSE06+D3 has several states of the d orbitals, and one of lower symmetry may lie below this one. In our tests in HSE06 one did in four of eight such metals, by 0.04 to 0.21 eV per atom."]}}, "run_times": {"this_calculation": ["r²SCAN+rVV10 relaxation in a fixed cell for the elastic constants, 3 runs (6 atoms, 13×13×13 k-mesh, spin-polarised): from 16 s (1 step) to 98 s (3 steps) on 16 vCPUs (AMD EPYC), summing to 3.5 min.", "HSE06+D3 relaxation in a fixed cell for the elastic constants, 3 runs (6 atoms, 5×5×5 k-mesh, spin-polarised, 1 step): 36 to 63 s each on 16 vCPUs (AMD EPYC), summing to 2.6 min.", "r²SCAN+rVV10 single point for the elastic constants, 6 runs (6 atoms, spin-polarised): from 32 s (5×5×5 k-mesh) to 54 s (6×6×6 k-mesh) on 4 vCPUs, summing to 4.6 min.", "r²SCAN+rVV10 single point for the elastic constants, 2 runs (6 atoms, 13×13×13 k-mesh, spin-polarised): 33 to 34 s each on 16 vCPUs (AMD EPYC).", "HSE06+D3 single point for the elastic constants, 2 runs (6 atoms, 6×6×6 k-mesh, spin-polarised): 89 s to 1.9 min each on 16 vCPUs (AMD EPYC).", "Together these used 3.1 vCPU-hours."]}}